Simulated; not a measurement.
{"formula": "La3Ni4P4O2", "space_group": "I4/mmm", "property": "surface energy and work function", "of": {"face": "(1 0 13)", "terminations": ["NiP (out of Ni2P2O), with NiP (out of Ni2P2O) at 0.95 Å, La at 1.36 Å, Ni2P2 (out of Ni2P2O) at 1.81 Å, Ni2P2 (out of Ni2P2O) at 2.75 Å and La at 3.20 Å beneath it as cut", "La, with O (out of Ni2P2O) at 0.20 Å, O (out of Ni2P2O) at 1.12 Å, La at 1.33 Å, La at 1.84 Å, NiPO (out of Ni2P2O) at 2.06 Å, NiPO (out of Ni2P2O) at 3.00 Å and La at 3.17 Å beneath it as cut"]}, "method": {"name": "r²SCAN on a slab", "program": "dft"}, "notes": ["The cut isn't flat, but goes round some atoms.", "The cut breaks 17.3 La–P (3.17 to 3.37 Å), 5.2 La–Ni (3.25 Å), 3.5 Ni–P (2.24 to 2.26 Å), 1.7 La–O (2.35 Å) and 0.9 La–La (3.96 Å) bonds per nm², for the two new faces together.", "The slab's two sides differ, so its energy and stress are their means, and any pair of numbers is in the order of the terminations."], "caution": "Some of these results are doubtful; see the notes after them.", "values": {"mean_surface_energy_J_per_m2": null, "work_function_eV": null}, "structure": {"cell": {"a": 3.963, "c": 27.062}, "sites": [["La", "2a", 0, 0, 0], ["La", "4e", 0, 0, 0.297], ["Ni", "8g", 0, 0.5, 0.0951], ["P", "4e", 0, 0, 0.1338], ["P", "4e", 0, 0, 0.4451], ["O", "4d", 0, 0.5, 0.25]], "relaxed_in": "r²SCAN", "starting_structure": "a calculated one from the Open Quantum Materials Database", "slab": {"atoms": 78, "thickness_A": 11.1, "surface_cell": {"a": 3.96, "b": 29.16, "gamma": 93.9}}}, "ground_state": {"method": "r²SCAN", "program": "dft", "energy_above_hull_meV_per_atom": 11, "magnetic_order": "none"}, "notes_on_the_results": {"notes": ["More than 3.5 Å below the face, neighbouring atoms move 0.5 Å against each other as the slab relaxes, so it may no longer be a piece of this crystal. So its figures are unreliable, and none is given as a value.", "The slab is bare and stoichiometric. A learned potential (PET-OMat) chose its cut, and r²SCAN relaxed it from the crystal's own positions, with its middle held."], "on_the_method": {"known_error": "None applies, since it gives no value."}}, "run_times": {"this_property": ["The learned potential PET-OMat, first guess at the structure, which DFT may not use (13 atoms): 8 s on 4 vCPUs (Intel Xeon).", "The learned potential PET-OMat, screening and relaxations of candidate slabs, 3 runs (at most 112 atoms): from 34 s (1 face) to 2.6 min (14 faces) on 16 vCPUs (AMD EPYC), summing to 3.9 min.", "r²SCAN relaxation in a fixed cell, 2 runs (cell with vacuum, 6 steps): 67 s (13 atoms, 100 k-points) and 4.0 min (26 atoms, 49 k-points) on 4 vCPUs (Intel Xeon).", "r²SCAN relaxation in a fixed cell, 6 runs (cell with vacuum): from 27 s (13 atoms, 100 k-points, 6 steps) to 14 min (78 atoms, 20 k-points, 9 steps) on 16 vCPUs, summing to 39 min.", "r²SCAN single point, 5 runs: from 67 s (13 atoms, 196 k-points, cell with vacuum) to 3.8 min (13 atoms, 1,008 k-points) on 4 vCPUs, summing to 12 min.", "r²SCAN single point, 7 runs: from 14 s (13 atoms, 196 k-points, cell with vacuum) to 7.5 min (78 atoms, 28 k-points, cell with vacuum) on 16 vCPUs, summing to 25 min.", "Together these used 19 vCPU-hours.", "These runs were for 8 cuts of its faces together."]}}